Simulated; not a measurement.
{"formula": "BaSn3I8", "space_group": "R-3m", "property": "Bader charges", "method": {"name": "r²SCAN+rVV10, with Bader's analysis of the density", "program": "our DFT code", "known_error": "In our tests on over 100 crystals, our DFT code's and VASP's mean charges of an element differed by 0.01 e in the median, and by about 0.3 e at most, in perchlorates, where our DFT code's match a calculation with all the electrons."}, "notes": ["Sites are numbered by element in the order of the structure's list, and are given only where an element's atoms differ by 0.05 e or more.", "A Bader charge is not an oxidation state: in a salt it's usually smaller, and in an alloy it also counts how the atoms share the space.", "Our own script averages the atoms' charges, and gives any maximum of the density on a bond between two like atoms of a non-metal or metalloid to those atoms.", "The values leave out spin–orbit coupling.", "The remaining notes are on the crystal's structure and ground state.", "The gap of a halide in r²SCAN+rVV10 is typically 25 to 35% too narrow, by our tests.", "With spin–orbit coupling a gap in r²SCAN+rVV10 is usually too narrow, so it needn't be nearer the real one than the gap without."], "structure": {"cell": {"a": 9.286, "c": 21.026}, "sites": [["Ba", "3a", 0, 0, 0], ["Sn", "9e", 0.5, 0, 0], ["I", "6c", 0, 0, 0.2476], ["I", "18h", 0.1563, 0.8437, 0.5789]], "relaxed_in": "r²SCAN+rVV10", "starting_structure": "a calculated one from the Alexandria database"}, "values": {"mean_charges_e": {"Ba": 1.48, "Sn": 0.97, "I": -0.55}, "charges_of_unlike_sites_e": {"I1": -0.5, "I2": -0.56}, "mean_basin_volumes_Å3": {"Ba": 28.7, "Sn": 25.7, "I": 51.2}}, "ground_state": {"method": "r²SCAN+rVV10", "program": "our DFT code", "energy_above_hull_meV_per_atom": 39, "magnetic_order": "none"}, "run_times": {"this_property": ["Our DFT code, r²SCAN+rVV10 single point with Bader charges (12 atoms, 80 k-points): 39 s on 4 vCPUs (Intel Xeon)."]}}